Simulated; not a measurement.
{"material": "amorphous SiO₂/largely crystalline HfO₂ with an oxide layer of 75% Ti and 25% C", "family": "dipole layers between amorphous silica and largely crystalline hafnia", "design": {"dopant": "Ti", "codopant": "C", "share": 25}, "added_cations_1e14_per_cm2": {"C": 1.81, "Ti": 5.44}, "method": "Learned potentials made this structure. NEP89 quenched the two films, and PET-MAD relaxed them, and then, with every mass set to 25 u, melted the middle of the stack at 5000 K, held it at 3200 K for 4.5 ps, cooled it to 1400 K in 9 ps and then to 100 K, and relaxed it. r²SCAN at 500 eV (PAW, Γ point, dipole correction) then relaxed it for up to 12 steps, towards 0.12 eV/Å. Atoms tagged 0 stayed where the potentials put them, and those tagged 2 moved as one body. The undoped stacks' and crystalline oxides' values were calculated beforehand in the DFT code, with the same PAW files. A threshold shift is the vacuum step of a blank, which is the same stack with a layer of HfO₂, less this stack's. In trials with C alone, no chain of bonds joined the silica to the hafnia in 12 of 16 cells. The shift of such a cell is that of two separate faces with the oxide between them, and not of a bonded gate stack. About half of the carbon was free CO₂.", "check_against_measurements": "This method missed its check: for six elements, differences between mean shifts were 0.32 V off, where 0.25 was allowed and predicting no change gives 0.44. That supports a large change's direction, and not its size. The other quantities are unchecked. No measured shift was compared for C. Measured with Ti alone, in other stacks: about +0.25 V for 1 nm of its oxide (Maeng et al., Applied Physics Letters 96, 082905, 2010).", "limits": "There is no silicon channel, gate metal or fixed charge, and the layer was put at the interface by hand. The potentials have no explicit long-range electrostatics. PET-MAD's energies favour large dipoles more than r²SCAN's do, so it probably exaggerates differences between layers. The slab's free faces can set its gap. The melt's height is fixed by an assumed volume for each oxide, which the added thickness mostly repeats.", "note": "This is one small glass. Its step scatters from glass to glass by 0.6 to 1.2 V, depending on the layer, so only the mean of many is a prediction. A state's shares are as the DFT code divides it among the atoms, and another division would give other shares.", "zero_of_the_shifts": "The blank only adds HfO₂ to HfO₂, which should shift nothing, yet its vacuum step lies 0.26 ± 0.05 V from that of the stack with no layer, for an unknown cause. So the zero of these shifts is unsure by about that much, and those from the blank were mostly more negative than the measured ones. This layer's mean shift is negative from the blank and positive from the stack with no layer, so the calculation doesn't show which way it moves a threshold.", "threshold_shift_of_all_cells_V": {"mean": -0.143, "standard_error": 0.059, "cells": 124, "mean_from_the_stack_with_no_layer": 0.131}, "r2SCAN": {"vacuum_step_hafnia_less_silica_eV": -0.496, "slab_gap_eV": 2.872, "highest_filled_state_shares": {"O": 0.95, "Si": 0.0, "Hf": 0.05, "C": 0.0, "Ti": 0.0}, "lowest_empty_state_shares": {"O": 0.21, "Si": 0.0, "Hf": 0.02, "C": 0.0, "Ti": 0.76}, "threshold_shift_V": -1.179, "largest_force_left_eV_per_angstrom": 1.236, "dopants": {"C": {"effective_coordination_number": 2.46, "oxygen_bond_angstrom": 1.218, "share_of_its_oxygens_on_Si": 0.2, "share_of_its_oxygens_on_Hf": 0.4}, "Ti": {"effective_coordination_number": 3.99, "oxygen_bond_angstrom": 1.833, "share_of_its_oxygens_on_Si": 0.17, "share_of_its_oxygens_on_Hf": 0.56}}, "Si_O_Si_bridges": 46, "oxygens_on_one_Si": 4, "O_O_bonds": 0}, "structure_from_the_learned_potentials": {"cell_angstrom": [10.5, 10.5, 30.0], "elements": "O O O Si O O O Si Si Si O O O O Si O O O O O O O O O O Si Si O O O Si Si O Si O O Si O O O Si Si Si O Si O O Si O O O O O O O O Si O Si O O Si Si O Si O Si Si O Si O O O Hf O O Hf O O Hf O O O Hf O O Hf Hf Hf O O Hf Hf O O O Hf Hf O O O O O O O Hf O Hf Hf Hf O O O O O O O Hf O O Hf O O Hf O Hf O O O Hf Hf O Hf O O O O O O O O Hf Hf O O C O O O Ti O O O Ti O O Ti O O O Ti O Ti O C O O Ti", "tags": "100111011010110110000010100110101110001000001010011100100010110000110111221221111112122221112211212222122111121212221111221121111111212112222121111111111111111111111111", "positions_angstrom": [[8.32, 10.254, 12.325], [8.244, 7.063, 5.439], [1.873, 1.411, 7.258], [3.611, 3.656, 12.422], [3.559, 4.932, 13.392], [1.965, 6.278, 10.532], [1.326, 9.439, 7.527], [8.149, 6.154, 11.252], [9.92, 2.653, 9.867], [7.905, 9.722, 8.734], [7.514, 2.334, 12.622], [9.821, 8.393, 6.717], [7.691, 7.621, 11.791], [2.332, 2.717, 12.822], [4.308, 3.884, 6.647], [3.2, 9.41, 15.949], [5.994, 3.21, 10.293], [9.495, 9.501, 9.064], [7.973, 9.884, 5.523], [5.726, 4.216, 5.924], [7.394, 2.097, 5.791], [3.8, 10.243, 7.752], [7.369, 0.768, 15.202], [7.485, 3.846, 7.84], [7.686, 6.046, 9.684], [7.238, 3.66, 6.228], [0.405, 1.994, 7.007], [0.796, 2.647, 10.718], [7.326, 4.886, 11.919], [1.698, 5.361, 7.994], [4.478, 8.994, 13.158], [2.68, 9.256, 8.375], [3.561, 3.916, 10.808], [1.956, 9.488, 11.392], [8.866, 1.625, 10.546], [7.784, 0.582, 7.853], [1.443, 4.853, 6.463], [3.001, 4.612, 5.953], [5.145, 3.161, 12.693], [8.394, 4.509, 5.449], [8.338, 4.94, 8.698], [3.43, 1.327, 7.648], [1.965, 6.646, 8.933], [0.536, 7.417, 8.99], [7.27, 9.179, 11.663], [4.382, 4.26, 8.251], [9.29, 4.123, 9.734], [0.031, 8.687, 8.12], [7.431, 8.528, 7.696], [2.343, 9.738, 9.862], [3.288, 8.914, 12.081], [5.871, 9.311, 12.451], [0.649, 3.451, 6.37], [0.347, 5.81, 5.66], [7.071, 9.635, 10.108], [4.195, 2.248, 6.56], [9.213, 5.822, 5.975], [9.158, 5.789, 7.602], [6.511, 3.46, 11.86], [9.852, 1.128, 6.127], [2.997, 7.157, 18.258], [1.096, 1.918, 12.144], [8.248, 0.815, 6.3], [3.086, 7.684, 8.314], [8.273, 8.459, 6.28], [10.147, 2.132, 8.403], [0.784, 6.797, 11.598], [4.476, 3.317, 9.604], [3.798, 1.894, 9.12], [8.719, 1.314, 12.126], [0.741, 8.436, 11.545], [4.319, 7.636, 13.998], [9.15, 1.069, 22.285], [5.227, 9.906, 22.986], [9.904, 5.861, 20.578], [3.953, 2.763, 24.184], [5.426, 6.226, 22.674], [8.418, 7.464, 18.763], [9.475, 7.972, 21.849], [3.745, 4.293, 20.119], [0.703, 8.347, 14.973], [0.015, 0.056, 14.97], [7.95, 2.323, 19.727], [2.846, 7.789, 23.93], [2.714, 6.408, 15.832], [1.058, 4.439, 22.491], [5.32, 2.693, 22.643], [7.78, 1.026, 23.822], [0.389, 6.435, 22.473], [5.367, 6.224, 16.229], [5.092, 1.326, 18.201], [3.692, 2.498, 16.881], [2.606, 4.442, 23.793], [3.407, 9.744, 24.379], [8.942, 3.874, 22.061], [7.1, 7.039, 21.542], [10.488, 2.637, 22.75], [3.808, 0.819, 19.915], [6.026, 8.174, 23.475], [6.875, 6.014, 24.171], [3.813, 4.346, 22.148], [6.341, 4.412, 22.266], [5.182, 3.2, 15.736], [8.74, 9.547, 23.784], [1.152, 8.384, 23.021], [10.317, 7.708, 19.813], [5.184, 2.692, 20.489], [4.376, 7.777, 16.839], [9.03, 4.114, 20.087], [8.001, 7.648, 23.345], [4.917, 9.661, 20.782], [9.149, 2.696, 24.303], [2.597, 9.749, 19.749], [1.475, 2.772, 24.356], [1.577, 6.198, 24.234], [1.13, 0.78, 22.815], [10.131, 9.778, 20.203], [6.663, 6.73, 19.626], [2.64, 1.407, 18.217], [9.345, 2.947, 15.287], [10.238, 9.876, 22.222], [3.88, 7.816, 22.272], [10.376, 5.664, 16.174], [6.281, 2.813, 18.751], [6.164, 0.083, 24.561], [1.674, 5.763, 17.466], [4.808, 6.102, 20.514], [2.648, 2.527, 20.373], [2.002, 4.783, 19.254], [3.582, 8.114, 20.144], [1.264, 2.749, 18.815], [10.446, 1.449, 17.966], [7.912, 4.34, 23.669], [10.05, 4.111, 18.258], [6.444, 0.965, 22.257], [1.553, 7.299, 20.72], [8.58, 8.478, 16.06], [6.674, 2.779, 24.152], [9.305, 6.072, 23.681], [3.83, 0.967, 22.308], [4.031, 6.054, 24.192], [9.219, 0.845, 19.243], [2.706, 1.162, 23.954], [7.89, 0.007, 18.059], [1.57, 0.387, 12.044], [3.501, 10.405, 15.245], [7.966, 5.643, 16.801], [4.651, 4.012, 18.254], [3.146, 1.087, 15.494], [7.38, 9.89, 16.432], [10.108, 1.795, 12.836], [10.442, 2.546, 20.44], [5.315, 7.891, 18.696], [9.273, 4.254, 16.591], [2.08, 3.71, 16.965], [0.325, 7.315, 17.926], [6.233, 4.681, 16.038], [7.431, 3.205, 16.928], [7.148, 4.337, 14.556], [7.197, 4.799, 19.376], [9.127, 7.082, 16.992], [4.211, 10.293, 14.13], [7.626, 2.552, 15.048], [5.801, 9.148, 16.37], [0.346, 9.452, 14.983], [9.78, 6.166, 11.466], [1.374, 6.465, 13.066], [2.892, 6.43, 14.049]]}, "structure_after_r2SCAN": {"cell_angstrom": [10.5, 10.5, 30.0], "elements": "O O O Si O O O Si Si Si O O O O Si O O O O O O O O O O Si Si O O O Si Si O Si O O Si O O O Si Si Si O Si O O Si O O O O O O O O Si O Si O O Si Si O Si O Si Si O Si O O O Hf O O Hf O O Hf O O O Hf O O Hf Hf Hf O O Hf Hf O O O Hf Hf O O O O O O O Hf O Hf Hf Hf O O O O O O O Hf O O Hf O O Hf O Hf O O O Hf Hf O Hf O O O O O O O O Hf Hf O O C O O O Ti O O O Ti O O Ti O O O Ti O Ti O C O O Ti", "tags": "100111011010110110000010100110101110001000001010011100100010110000110111221221111112122221112211212222122111121212221111221121111111212112222121111111111111111111111111", "positions_angstrom": [[8.238, 10.29, 12.34], [8.244, 7.063, 5.439], [1.873, 1.411, 7.258], [3.541, 3.728, 12.415], [3.466, 5.078, 13.273], [1.931, 6.299, 10.545], [1.326, 9.439, 7.527], [8.108, 6.188, 11.249], [9.895, 2.647, 9.868], [7.905, 9.722, 8.734], [7.472, 2.388, 12.597], [9.821, 8.393, 6.717], [7.63, 7.653, 11.776], [2.265, 2.786, 12.844], [4.308, 3.884, 6.647], [3.132, 9.609, 15.958], [5.955, 3.242, 10.313], [9.495, 9.501, 9.064], [7.973, 9.884, 5.523], [5.726, 4.216, 5.924], [7.394, 2.097, 5.791], [3.8, 10.243, 7.752], [7.273, 0.943, 15.212], [7.485, 3.846, 7.84], [7.672, 6.048, 9.673], [7.238, 3.66, 6.228], [0.405, 1.994, 7.007], [0.752, 2.655, 10.74], [7.279, 4.933, 11.924], [1.698, 5.361, 7.994], [4.407, 9.054, 13.184], [2.68, 9.256, 8.375], [3.497, 3.922, 10.787], [1.922, 9.518, 11.389], [8.845, 1.621, 10.551], [7.784, 0.582, 7.853], [1.443, 4.853, 6.463], [3.001, 4.612, 5.953], [5.065, 3.212, 12.694], [8.394, 4.509, 5.449], [8.338, 4.94, 8.698], [3.43, 1.327, 7.648], [1.965, 6.646, 8.933], [0.536, 7.417, 8.99], [7.204, 9.21, 11.666], [4.382, 4.26, 8.251], [9.282, 4.123, 9.733], [0.031, 8.687, 8.12], [7.431, 8.528, 7.696], [2.348, 9.754, 9.861], [3.222, 8.904, 12.106], [5.792, 9.347, 12.436], [0.649, 3.451, 6.37], [0.347, 5.81, 5.66], [7.05, 9.651, 10.097], [4.195, 2.248, 6.56], [9.213, 5.822, 5.975], [9.158, 5.789, 7.602], [6.452, 3.51, 11.89], [9.852, 1.128, 6.127], [2.788, 7.445, 18.3], [1.051, 1.942, 12.17], [8.248, 0.815, 6.3], [3.086, 7.684, 8.314], [8.273, 8.459, 6.28], [10.147, 2.132, 8.403], [0.741, 6.849, 11.601], [4.449, 3.325, 9.615], [3.798, 1.894, 9.12], [8.658, 1.344, 12.135], [0.689, 8.484, 11.486], [4.264, 7.73, 14.08], [8.822, 1.349, 22.384], [4.898, 10.185, 23.085], [9.6, 6.142, 20.686], [3.624, 3.043, 24.282], [5.097, 6.506, 22.772], [8.141, 7.666, 18.786], [9.149, 8.253, 21.939], [3.457, 4.565, 20.219], [0.669, 8.816, 14.687], [0.099, 0.43, 15.454], [7.673, 2.602, 19.785], [2.518, 8.068, 24.029], [2.606, 6.565, 15.866], [0.73, 4.719, 22.589], [4.991, 2.972, 22.742], [7.451, 1.306, 23.92], [0.06, 6.715, 22.572], [5.328, 6.475, 16.486], [4.812, 1.617, 18.253], [3.417, 2.763, 17.001], [2.277, 4.722, 23.892], [3.078, 10.023, 24.477], [8.605, 4.152, 22.152], [6.782, 7.311, 21.62], [10.159, 2.917, 22.849], [3.503, 1.088, 19.998], [5.697, 8.454, 23.574], [6.546, 6.293, 24.27], [3.484, 4.626, 22.246], [6.012, 4.691, 22.365], [4.475, 3.874, 15.672], [8.412, 9.827, 23.882], [0.823, 8.663, 23.119], [10.02, 7.98, 19.905], [4.902, 2.959, 20.586], [4.256, 8.008, 16.927], [8.735, 4.4, 20.184], [7.672, 7.927, 23.444], [4.595, 9.953, 20.872], [8.82, 2.976, 24.402], [2.309, 10.023, 19.78], [1.146, 3.052, 24.454], [1.248, 6.477, 24.333], [0.802, 1.06, 22.914], [9.84, 10.047, 20.3], [6.366, 6.995, 19.714], [2.324, 1.678, 18.286], [9.251, 3.211, 15.377], [9.909, 10.156, 22.321], [3.551, 8.096, 22.371], [10.298, 5.943, 16.219], [5.994, 3.09, 18.867], [5.835, 0.363, 24.66], [1.508, 6.052, 17.54], [4.51, 6.372, 20.581], [2.359, 2.798, 20.454], [1.742, 5.085, 19.349], [3.286, 8.403, 20.233], [0.973, 3.04, 18.908], [10.135, 1.76, 18.078], [7.584, 4.619, 23.767], [9.767, 4.427, 18.368], [6.115, 1.244, 22.356], [1.252, 7.6, 20.792], [8.52, 8.742, 16.112], [6.345, 3.058, 24.25], [8.976, 6.352, 23.78], [3.501, 1.246, 22.406], [3.702, 6.334, 24.291], [8.941, 1.118, 19.354], [2.377, 1.442, 24.053], [7.668, 0.243, 18.131], [1.562, 0.424, 12.048], [3.497, 10.583, 15.25], [7.867, 5.831, 16.698], [4.342, 4.24, 18.345], [3.282, 1.286, 15.533], [7.274, 10.106, 16.481], [10.06, 1.778, 12.863], [10.143, 2.842, 20.548], [5.075, 8.224, 18.814], [9.201, 4.566, 16.628], [1.775, 3.955, 17.085], [0.099, 7.555, 18.034], [5.916, 4.829, 16.003], [6.992, 3.368, 16.878], [6.819, 4.305, 14.509], [6.906, 5.064, 19.416], [8.932, 7.321, 17.074], [4.112, 10.403, 14.084], [7.564, 2.732, 15.132], [5.71, 9.338, 16.409], [0.376, 9.872, 15.099], [9.74, 6.207, 11.457], [1.288, 6.584, 13.101], [2.815, 6.528, 14.083]]}, "run_times": ["melt and quench of 2 cells with the learned potential PET-MAD, 64 runs (168 atoms): 2,254 to 6,858 s each on 4 vCPUs (AMD EPYC, Intel Xeon).", "r²SCAN relaxation, 124 runs (168 atoms): 97 to 1,110 s each on 16 vCPUs (AMD EPYC, Intel Xeon).", "HSE06 single point, 4 runs (168 atoms): 434 to 783 s each on 16 vCPUs (AMD EPYC, Intel Xeon)."]}